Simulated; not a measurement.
{"formula": "RbZnSnCl5", "space_group": "C2/c", "property": "Bader charges", "method": {"name": "r²SCAN+rVV10, with Bader's analysis of the density", "program": "our DFT code", "known_error": "In our tests on over 100 crystals, our DFT code's and VASP's mean charges of an element differed by 0.01 e in the median, and by about 0.3 e at most, in perchlorates, where our DFT code's match a calculation with all the electrons."}, "notes": ["A Bader charge is not an oxidation state: in a salt it's usually smaller, and in an alloy it also counts how the atoms share the space.", "Our own script averages the atoms' charges, and gives any maximum of the density on a bond between two like atoms of a non-metal or metalloid to those atoms.", "The values leave out spin–orbit coupling.", "The remaining notes are on the crystal's structure and ground state.", "The gap of a halide in r²SCAN+rVV10 is typically 25 to 35% too narrow, by our tests."], "values": {"mean_charges_e": {"Rb": 0.88, "Zn": 1.18, "Sn": 1.36, "Cl": -0.69}, "mean_basin_volumes_Å3": {"Rb": 29.0, "Zn": 12.7, "Sn": 22.6, "Cl": 34.8}}, "structure": {"cell": {"a": 8.986, "b": 12.256, "c": 9.641, "beta": 113.86}, "sites": [["Rb", "4e", 0, 0.3567, 0.25], ["Zn", "4e", 0, 0.6866, 0.25], ["Sn", "4a", 0, 0, 0], ["Cl", "4e", 0, 0.0998, 0.25], ["Cl", "8f", 0.1211, 0.2119, 0.6291], ["Cl", "8f", 0.1741, 0.422, 0.9396]], "relaxed_in": "r²SCAN+rVV10", "starting_structure": "a calculated one from the Alexandria database"}, "ground_state": {"method": "r²SCAN+rVV10", "program": "our DFT code", "energy_above_hull_meV_per_atom": 50, "magnetic_order": "none"}, "run_times": {"this_property": ["Our DFT code, r²SCAN+rVV10 single point with Bader charges (16 atoms, 84 k-points): 23 s on 16 vCPUs (Intel Xeon)."]}}